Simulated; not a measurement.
{"material": "amorphous Si₅₄N₄₆ at 2.782 g/cm³", "nominal_atomic_percent": {"N": 46.0, "Si": 54.0}, "how_its_cells_were_made": "Learned potentials (NEPs) cooled 6 melts of about 100 atoms (starting temperature 3600 to 4400 K) at 6.8 to 31 K/ps, at the stated density. Of several coolings of each, the amorphous one of lowest energy was annealed by the learned potential PET-MAD. The amorphous ones were 6 from NEP89. VASP, in r²SCAN+rVV10 without spin, then relaxed each glass's atoms at 0 K. Springs hindered gas molecules from forming while it was hot. The density is an input. So fast a quench leaves far more dangling bonds than a real film has, and the composition may really crystallise or unmix.", "cell": "Number 3 of 6. One cell's values scatter about the glass's.", "atoms_in_the_cell": {"N": 46, "Si": 54}, "structure": {"method": "A learned potential's quench, last relaxed in r²SCAN+rVV10 by our DFT code.", "cubic_cell_side_angstrom": 10.885, "positions_angstrom": {"N": [[6.53, 4.0, 6.31], [3.01, 2.35, 1.91], [9.8, 7.64, 0.26], [7.76, 9.46, 1.05], [9.81, 10.62, 10.34], [6.03, 5.24, 8.97], [0.4, 8.97, 9.0], [4.16, 6.61, 10.38], [1.56, 0.17, 2.95], [3.04, 8.58, 3.09], [6.27, 2.44, 9.31], [1.23, 4.05, 4.3], [2.39, 5.17, 8.43], [1.62, 3.93, 10.83], [7.21, 4.07, 0.45], [2.77, 5.81, 1.79], [4.88, 8.98, 5.74], [1.23, 6.76, 4.12], [5.73, 2.3, 2.12], [5.78, 8.54, 3.12], [7.05, 7.0, 10.79], [3.92, 3.72, 5.35], [4.3, 0.17, 3.48], [1.41, 6.74, 10.44], [8.23, 8.93, 9.14], [2.76, 10.75, 8.4], [5.6, 8.07, 8.51], [7.16, 0.05, 3.34], [7.77, 1.29, 6.99], [6.23, 10.88, 9.03], [0.38, 2.55, 2.12], [1.2, 9.32, 0.77], [6.23, 1.86, 4.75], [2.82, 2.35, 8.87], [7.51, 1.24, 0.51], [1.95, 1.82, 6.25], [5.13, 6.25, 6.61], [2.84, 7.65, 7.82], [10.08, 0.18, 1.71], [10.88, 5.33, 1.74], [4.16, 6.37, 4.09], [1.5, 1.08, 10.87], [4.83, 1.65, 7.02], [5.6, 5.9, 1.81], [4.55, 3.96, 0.16], [4.43, 1.06, 10.85]], "Si": [[6.02, 3.92, 10.05], [4.62, 7.84, 7.08], [6.72, 9.39, 8.4], [9.62, 1.31, 4.63], [0.29, 8.25, 3.95], [8.68, 0.02, 0.74], [8.63, 6.44, 7.46], [3.14, 1.41, 7.47], [4.42, 2.48, 1.04], [1.75, 3.68, 9.1], [7.45, 0.65, 5.21], [1.42, 5.46, 0.77], [0.46, 8.16, 10.58], [7.34, 2.69, 1.5], [9.69, 9.91, 8.81], [7.3, 9.35, 2.74], [6.31, 1.38, 7.96], [2.77, 6.57, 9.38], [10.32, 3.34, 8.27], [0.35, 1.01, 6.22], [4.01, 5.48, 5.54], [6.59, 9.61, 6.14], [2.23, 6.01, 6.92], [5.33, 2.82, 5.83], [8.89, 8.02, 3.91], [2.43, 2.85, 4.85], [10.86, 3.99, 2.95], [2.93, 0.92, 9.88], [9.39, 1.16, 7.7], [0.32, 10.78, 0.4], [9.6, 5.93, 0.69], [5.67, 6.78, 3.28], [8.81, 8.46, 6.2], [5.8, 1.07, 3.31], [2.9, 1.21, 3.24], [9.79, 4.74, 6.39], [2.75, 6.83, 3.23], [9.5, 5.24, 9.33], [6.46, 5.41, 7.32], [1.61, 9.39, 2.48], [4.23, 5.52, 0.89], [8.72, 3.14, 3.45], [1.6, 2.52, 0.95], [4.43, 9.32, 3.89], [0.75, 5.48, 5.22], [6.11, 1.04, 10.35], [1.75, 9.31, 7.93], [0.02, 1.0, 2.88], [7.26, 5.69, 1.17], [0.31, 9.53, 6.0], [7.78, 6.04, 3.73], [8.21, 8.27, 10.76], [7.88, 4.28, 5.21], [5.74, 6.81, 9.69]]}}, "density": {"method": "It's an input.", "g_per_cm3": 2.78}, "pressure": {"method": "The static pressure at that density, in r²SCAN+rVV10 by our DFT code.", "known_error": "It was within 1.5 GPa of VASP's in 19 films. It depends on the quench, and isn't a prediction of a deposited film's stress.", "gpa": -1.1}, "thermal_conductivity": {"method": "Calculated by the harmonic theory of Allen and Feldman, in r²SCAN+rVV10 without spin, by our plane-wave PAW DFT code. That relaxed the cell's atoms again at its volume, to 0.003 eV/Å, and found its force constants by perturbation theory, at 500 eV and the k-point (¼, ¼, ¼). They were interpolated to 4×4×4 wavevectors. The long-ranged forces of the Born charges are left out in this cell, where the filled and empty levels at that k-point, which may be a defect's, lie within 0.5 eV, and the levels there are smeared by 0.05 eV. A mode's diffusivity sums its couplings to the others by the heat flux, and we gave that sum's delta function a Gaussian's standard deviation of 1.6 meV, which is four spacings of the lower half of the modes. The modes have Bose–Einstein statistics, and the structure is frozen at every temperature. Anharmonicity, the long free paths of sound waves, any electrons' heat and a film's interfaces are left out.", "known_error": "It failed its check, and can read far too low. For 17 films of silicon nitride, silicon and carbon at room temperature, it gave a median 0.7 of the measured value, and 0.4 to 1.0 for eight in ten. It told them apart no better than one constant does. Hydrogenated silicon came out at a third of the measured value, and a bulk diamond-like carbon at under a tenth. Three carbon films read 0.8 to 1.5 at room temperature, and 0.4 to 0.9 at 100 K.", "cautions": ["Some of these results are doubtful; see the notes after them."], "at_300_k_w_per_m_k": 1.18, "along_x_y_and_z_at_300_k_w_per_m_k": [1.23, 1.2, 1.1], "by_temperature_w_per_m_k": {"100 K": 0.493, "150 K": 0.762, "200 K": 0.952, "250 K": 1.08, "300 K": 1.18, "400 K": 1.29, "500 K": 1.36, "600 K": 1.4}, "notes_on_the_results": {"cautions": ["In this cell, halving or doubling the Gaussian changes the value at 100 K by 22%."]}}, "run_times": ["r²SCAN+rVV10 relaxation, perturbation theory and Allen–Feldman sums in our DFT code (100 atoms): 512 s on 16 vCPUs (AMD EPYC)."]}